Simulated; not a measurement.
{"formula": "Yb2Be2NiSi2O10", "space_group": "P2_1/c", "property": "Bader charges", "method": {"name": "r²SCAN+U (U = 2.4 eV on Ni), with Bader's analysis of the density", "program": "our DFT code", "known_error": "In our tests on over 100 crystals, our DFT code's and VASP's mean charges of an element differed by 0.01 e in the median, and by about 0.3 e at most, in perchlorates, where our DFT code's match a calculation with all the electrons."}, "notes": ["Sites are numbered by element in the order of the structure's list, and are given only where an element's atoms differ by 0.05 e or more.", "A Bader charge is not an oxidation state: in a salt it's usually smaller, and in an alloy it also counts how the atoms share the space.", "Our own script averages the atoms' charges, and gives any maximum of the density on a bond between two like atoms of a non-metal or metalloid to those atoms.", "The values leave out spin–orbit coupling.", "The remaining notes are on the crystal's structure and ground state.", "r²SCAN binds trivalent Yb too weakly, by about 0.6 eV for each Yb atom beyond its usual error, and divalent YbCl₂ by 0.4, in our tests against measurement. It also puts Yb's filled 4f levels too high, which narrows the gap of a compound of divalent Yb or closes it.", "Beside the open 4f shell of trivalent Ce, Eu or Yb, the gap in r²SCAN+U usually opens at the 4f levels, and was 4 to 8 times too narrow in our tests on five oxides.", "r²SCAN+U can choose the wrong magnetic order, or give one to a crystal that really has none."], "caution": "The crystal's structure or ground state is in some doubt; see the notes after the results.", "values": {"mean_charges_e": {"Yb": 2.24, "Be": 1.75, "Ni": 1.33, "Si": 3.32, "O": -1.6}, "charges_of_unlike_sites_e": {"O1": -1.5, "O2": -1.58, "O3": -1.63, "O4": -1.62, "O5": -1.66}, "mean_basin_volumes_Å3": {"Yb": 12.2, "Be": 1.3, "Ni": 9.2, "Si": 2.7, "O": 12.9}}, "structure": {"cell": {"a": 4.677, "b": 7.387, "c": 9.866, "beta": 89.9}, "sites": [["Yb", "4e", -0.0005, 0.1062, 0.3271], ["Be", "4e", 0.4589, 0.0863, 0.8363], ["Ni", "2a", 0, 0, 0], ["Si", "4e", 0.5159, 0.2185, 0.577], ["O", "4e", 0.2055, 0.5895, 0.669], ["O", "4e", 0.2424, 0.5796, 0.9741], ["O", "4e", 0.3096, 0.2095, 0.9545], ["O", "4e", 0.3016, 0.6096, 0.3616], ["O", "4e", 0.3023, 0.1542, 0.698]], "relaxed_in": "r²SCAN+U (U = 2.4 eV on Ni)", "starting_structure": "a calculated one from the Materials Project"}, "ground_state": {"method": "r²SCAN+U", "program": "our DFT code", "energy_above_hull_meV_per_atom": 0, "magnetic_order": "ferrimagnetic"}, "notes_on_the_results": {"notes": ["The remaining notes are on the crystal's structure and ground state.", "The ground state's band edges weren't searched for again with spin–orbit coupling, so its gap with that may be too wide."]}, "run_times": {"this_property": ["Our DFT code, r²SCAN+U single point with Bader charges (34 atoms, 120 k-points, spin-polarised): 17 min on 16 vCPUs (AMD EPYC)."]}}